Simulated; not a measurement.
{"formula": "CaZnO2", "space_group": "P3_121", "property": "band gap", "method": {"name": "HSE06, without phonons or spin–orbit coupling, but for the values that name the coupling", "program": "dft"}, "caution": "The crystal's structure or ground state is in some doubt; see the notes after the results.", "structure": {"cell": {"a": 5.466, "c": 6.373}, "sites": [["Ca", "3a", 0.355, 0, "1/3"], ["Zn", "3b", 0.395, 0, "5/6"], ["O", "6c", 0.0662, 0.6669, 0.9332]], "relaxed_in": "r²SCAN", "starting_structure": "a calculated one from the Alexandria database"}, "values": {"band_gap_eV": 4.05, "gap_type": "direct", "valence_top_at": "Γ", "conduction_bottom_at": "Γ", "least_direct_gap_eV": 4.05, "band_gap_with_spin_orbit_eV": 4.03}, "ground_state": {"method": "r²SCAN", "program": "dft", "energy_above_hull_meV_per_atom": 92, "band_gap_eV": 2.93, "magnetic_order": "none"}, "notes_on_the_results": {"notes": ["The gap with spin–orbit coupling is HSE06's, less the 0.02 eV that the coupling takes from the gap in r²SCAN on this structure.", "The remaining notes are on the crystal's structure and ground state.", "Another structure of this formula, one built by analogy with a form of SrZnO₂, in space group Pnma, lies 58 meV per atom below the crystal."], "on_the_method": {"known_error": "In our tests on crystals other than halides to which it gave 4 to 6 eV, HSE06 missed 14 measured band gaps by 0.4 eV on average, nearly always too narrow, and 28 edges of absorption by as much, either way."}}, "run_times": {"this_property": ["HSE06 single point with band energies (12 atoms, 72 k-points, bands at 1 k-point): 33 s on 16 vCPUs (AMD EPYC).", "r²SCAN+SOC single point with band energies (12 atoms, 72 k-points, with a search for the band edges over many further k-points): 26 s on 16 vCPUs (AMD EPYC).", "Together these used 16 vCPU-minutes.", "Of these, the runs added for a study of the band edges with spin–orbit coupling (methods run: r²SCAN+SOC) used 6.9 vCPU-minutes.", "A calculation may also rest on runs that weren't added for it."]}}